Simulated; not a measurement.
{"formula": "NaFe2(SO3)2(OH)·H2O", "space_group": "P-1", "property": "magnetic ordering temperature, exchange couplings and magnons", "method": {"name": "r²SCAN+U+rVV10 (U = 2.5 eV on Fe) fit to collinear orders' energies, with a classical Monte Carlo", "program": "The DFT code and UppASD 6.0.2", "known_error": "On oxides and fluorides with a U it was mostly too low, and came within a quarter of the measured ordering temperature for 7 of 9 in our first test but only 1 of 11 in a second, where it gave 0.1 to 2 times the measured one, and it was far too high for a ferromagnetic iodide."}, "notes": ["These values belong to the calculated collinear order, which may well not be the real one, and another order would have others.", "The couplings are from the energies of collinear orders, with the relaxed crystal held. 25 runs were made, in cells of up to 64 atoms. The k-meshes have 18 to 36 points.", "The model leaves out anisotropy, which can hold a collinear order against a small gain.", "The Curie–Weiss temperature is much rougher than an ordering temperature, and can have the wrong sign where couplings compete.", "A coupling's neighbours are the number of such pairs that an atom of its first site has, on average.", "With the same couplings, quantum spins S would have mean-field and Curie–Weiss temperatures (S + 1)/S times as large as these classical ones.", "With a U the couplings and magnons may still be too strong. Classical spins order too low, which can hide that in the temperature.", "An element's sites are numbered as they come in the structure.", "The remaining notes are on the crystal's structure and ground state.", "In our tests on oxides, the gap in r²SCAN with a U missed measured ones by 0.5 eV on average, and was about as often too wide as too narrow.", "r²SCAN+U+rVV10 can choose the wrong magnetic order, or give one to a crystal that really has none."], "caution": "Some of these results are doubtful; see the notes after them.", "structure": {"cell": {"a": 6.304, "b": 7.754, "c": 8.967, "alpha": 101.59, "beta": 109.39, "gamma": 111.32}, "sites": [["Na", "2i", 0.0756, 0.1849, 0.4177], ["Fe", "1a", 0, 0, 0], ["Fe", "1d", 0.5, 0, 0], ["Fe", "2i", 0.3156, 0.8302, 0.309], ["H", "2i", 0.0574, 0.5567, 0.7694], ["H", "2i", 0.1056, 0.7124, 0.9924], ["H", "2i", 0.1948, 0.4449, 0.233], ["S", "2i", 0.2563, 0.2546, 0.8005], ["S", "2i", 0.4323, 0.6897, 0.6474], ["O", "2i", 0.0118, 0.8373, 0.3482], ["O", "2i", 0.0831, 0.5063, 0.2026], ["O", "2i", 0.2032, 0.8518, 0.0683], ["O", "2i", 0.2351, 0.0771, 0.8624], ["O", "2i", 0.2907, 0.2571, 0.2421], ["O", "2i", 0.3208, 0.7345, 0.7694], ["O", "2i", 0.4166, 0.2591, 0.7055], ["O", "2i", 0.4592, 0.8535, 0.5706]], "relaxed_in": "r²SCAN+U+rVV10 (U = 2.5 eV on Fe)", "starting_structure": "a calculated one from the Materials Project"}, "values": {"curie_temperature_K": null, "mean_field_temperature_K": null, "curie_weiss_temperature_K": -43, "model_keeps_the_order": false, "magnon_bandwidth_meV": null, "mean_spins_with_what_they_induce_μB": {"Fe1": 4.0, "Fe2": 4.0, "Fe3": 4.0}, "chief_couplings": [{"pair": "Fe1–Fe2", "distance_Å": 3.15, "neighbours": 2, "spins": "parallel", "J_meV": 0.03}, {"pair": "Fe3–Fe3", "distance_Å": 3.27, "neighbours": 1, "spins": "parallel", "J_meV": 0.65}, {"pair": "Fe3–Fe3", "distance_Å": 5.65, "neighbours": 1, "spins": "parallel", "J_meV": -0.07}, {"pair": "Fe3–Fe3", "distance_Å": 6.3, "neighbours": 2, "spins": "parallel", "J_meV": -1.1}, {"pair": "Fe3–Fe3", "distance_Å": 6.89, "neighbours": 1, "spins": "parallel", "J_meV": -0.08}, {"pair": "Fe1–Fe3", "distance_Å": 3.62, "neighbours": 2, "spins": "opposed", "J_meV": -6.03}, {"pair": "Fe1–Fe3", "distance_Å": 5.74, "neighbours": 2, "spins": "opposed", "J_meV": 0.03}, {"pair": "Fe1–Fe3", "distance_Å": 5.77, "neighbours": 2, "spins": "opposed", "J_meV": -0.03}, {"pair": "Fe1–Fe3", "distance_Å": 5.79, "neighbours": 2, "spins": "opposed", "J_meV": -0.06}, {"pair": "Fe2–Fe3", "distance_Å": 3.64, "neighbours": 2, "spins": "opposed", "J_meV": -4.14}, {"pair": "Fe2–Fe3", "distance_Å": 5.68, "neighbours": 2, "spins": "opposed", "J_meV": 0.04}, {"pair": "Fe2–Fe3", "distance_Å": 5.72, "neighbours": 2, "spins": "opposed", "J_meV": -0.21}, {"pair": "Fe2–Fe3", "distance_Å": 7.13, "neighbours": 2, "spins": "opposed", "J_meV": 0.01}, {"pair": "Fe1–Fe1", "distance_Å": 6.3, "neighbours": 2, "spins": "parallel", "J_meV": 0.11}, {"pair": "Fe2–Fe2", "distance_Å": 6.3, "neighbours": 2, "spins": "parallel", "J_meV": -0.14}]}, "ground_state": {"method": "r²SCAN+U+rVV10", "program": "dft", "energy_above_hull_meV_per_atom": 73, "magnetic_order": "ferrimagnetic"}, "notes_on_the_results": {"notes": ["They are fitted to E = −Σ J e·e over pairs of unit vectors, so a positive J favours parallel spins. There are 16 couplings, out to 7.1 Å, which take in those of longer bonds. Of the couplings, 1 is too small to tell from none, and taken as none. The fit has no separate term for one bond within that reach, at 7.13 Å, so its coupling is either missing or taken in by others. The fit misses the energies by 0.00 meV per spin, where those energies span 11 meV per spin.", "All of one atom's couplings add up to: Fe1 +12.5, Fe2 +8.37, Fe3 +8.68 meV. In such a sum each counts as positive where it favours this order. In the model, parallel spins lie 10 meV per spin above this order, with the structure held.", "Cooled in UppASD, the model ends in a spiral or canted state, 0.21 meV per spin below this order. That gain is 4.2% of the cooled state's energy. In that state the Fe2–Fe3 pairs at 3.64 Å that are opposed in this order have a mean cosine of −0.88, and the Fe3–Fe3 pairs at 6.30 Å that are parallel in this order have a mean cosine of 0.00.", "In a classical Monte Carlo (UppASD) the cooled state orders at 5.3 K, against 40 K in mean field. Since that state isn't the collinear order that was calculated, neither of its temperatures is given as a value.", "The remaining notes are on the crystal's structure and ground state.", "Its opposed Fe moments are equal, as in an antiferromagnet, and it counts as ferrimagnetic only because no symmetry relates their sites."]}, "run_times": {"this_property": ["r²SCAN+U+rVV10 single point, 25 runs (spin-polarised): from 14 s (32 atoms, 36 k-points) to 71 s (64 atoms, 18 k-points) on 16 vCPUs (AMD EPYC), summing to 15 min.", "UppASD, classical Heisenberg Monte Carlo temperature scan with the model's ground state (4 spins and 25 couplings per cell, supercells of some thousands of spins): 43 s on 16 vCPUs (AMD EPYC).", "Together these used 4.1 vCPU-hours."]}}